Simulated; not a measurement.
{"formula": "GdAgSe2", "space_group": "I4_1md", "property": "electronic permittivity and Born charges", "method": {"name": "HSE06 perturbation theory, with the ions held, on the structure from r²SCAN+rVV10, in its magnetic order and averaged over that order's domains", "program": "dft", "known_error": "In our tests of HSE06 on 15 magnetic insulators, beside four in which it gave no value or didn't finish, the electronic permittivity was typically 6% from the measured one, and no crystal's mean error was much over 10%, except in two compounds of Eu, whose values were 20 and 51% too high."}, "notes": ["The indices and the reflectance, at normal incidence, hold well below the gap and above the vibrations, and the polarisability is by Clausius and Mossotti's relation. A single permittivity is a mean over directions, and the single index and the reflectance follow from the mean electronic permittivity. The principal indices are listed lowest first, and the birefringence is their spread.", "Tensors have x along a and y in the plane of a and b, and a Born tensor is that of the atom at its site's listed position, with a row for each direction of the field. An element's sites are numbered in the structure's order.", "The structure's stability wasn't tested in HSE06.", "The remaining notes are on the crystal's structure and ground state.", "r²SCAN+rVV10 can choose the wrong magnetic order, or give one to a crystal that really has none."], "caution": "Some of these results are doubtful; see the notes after them.", "structure": {"cell": {"a": 5.7, "c": 12.107}, "sites": [["Ag", "4a", 0, 0, 0], ["Gd", "4a", 0, 0, 0.4749], ["Se", "4a", 0, 0, 0.2359], ["Se", "4a", 0, 0, 0.712]], "relaxed_in": "r²SCAN+rVV10", "starting_structure": "a calculated one from the Materials Project"}, "values": {"electronic_permittivity": 7.66, "refractive_index": 2.77, "principal_refractive_indices": [2.671, 2.813, 2.813], "birefringence": 0.142, "reflectance_below_the_gap": 0.22, "electronic_polarisability_Å3_per_formula_unit": 16.2, "electronic_permittivity_tensor": [[7.91, 0, 0], [0, 7.91, 0], [0, 0, 7.14]], "born_charges_e": [{"site": "Ag", "mean": 1.5, "tensor": [[1.58, 0, 0], [0, 1.62, 0], [0, 0, 1.29]]}, {"site": "Gd", "mean": 4.25, "tensor": [[4.43, 0, 0], [0, 4.41, 0], [0, 0, 3.91]]}, {"site": "Se1", "mean": -2.85, "tensor": [[-3.85, 0, 0], [0, -2.08, 0], [0, 0, -2.62]]}, {"site": "Se2", "mean": -2.9, "tensor": [[-2.09, 0, 0], [0, -4.03, 0], [0, 0, -2.58]]}]}, "ground_state": {"method": "r²SCAN+rVV10", "program": "dft", "energy_above_hull_meV_per_atom": 38, "magnetic_order": "antiferromagnetic"}, "notes_on_the_results": {"notes": ["Those differ slightly, which adds to the error of any difference between the runs, and can by itself fail a check.", "The field's first k-mesh was too coarse, so HSE06's response is from a finer one.", "Where the gap without exact exchange is narrow or closed, as it is here, HSE06's electronic permittivity can be far off.", "The remaining notes are on the crystal's structure and ground state.", "The crystal lies 38 meV per atom above another structure of this formula, one from Alexandria in space group P-42_1m.", "At its size, the gap in r²SCAN+rVV10 is typically 20 to 40% too narrow, by our tests, and can be under half the real one."]}, "run_times": {"this_property": ["HSE06 single point (16 atoms, 3×3×3 k-mesh, spin-polarised): 81 s on 16 vCPUs (AMD EPYC).", "HSE06 DFPT permittivity and Born charges with their ground state (16 atoms, 3×3×3 k-mesh, spin-polarised): 36 min on 32 vCPUs (AMD EPYC).", "PBEsol single point (16 atoms, 36 k-points, spin-polarised): 23 s on 4 vCPUs (AMD EPYC).", "PBEsol single point (16 atoms, 90 k-points, spin-polarised): 27 s on 16 vCPUs (AMD EPYC).", "PBEsol single point with band energies, 3 runs (16 atoms, 90 k-points, spin-polarised): from 26 s (bands at 20 k-points) to 85 s (bands at 121 k-points) on 16 vCPUs (AMD EPYC), summing to 2.4 min.", "HSE06 DFPT permittivity and Born charges with their ground state (16 atoms, 90 k-points, further k-points of its own for the field's response, spin-polarised): 81 min on 32 vCPUs (AMD EPYC).", "Together these used 63 vCPU-hours."]}}